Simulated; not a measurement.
{"formula": "CaYAgSe2S", "space_group": "Cmcm", "property": "relaxed structure and formation energy", "method": {"name": "r²SCAN", "program": "dft", "known_error": "On compounds other than oxides and halides in our tests, it missed measured formation enthalpies by 0.06 eV per atom and volumes by 1.6% on average. Its competing phases and elements may have used any of our builds. Put on one zero, their energies agreed within 0.13 meV per atom in nine of ten, but about one magnetic run in fifty ended in another state."}, "notes": ["A learned potential took the relaxation's first steps, and DFT finished it. No distortion of lower symmetry was looked for, except any that an order of spins or orbitals brings, so the crystal may be unstable against one.", "The hull is built from a list of measured and predicted phases of these elements, in the same method. Most of those were relaxed by a learned potential and then loosely by DFT, which in a few left the potential's cell as it was.", "In our tests the cohesive energies of 22 transition metals missed by 0.4 eV per atom on average, and a compound carries its elements' errors in proportion.", "Our list of phases has no other structure of this formula, so none was compared.", "r²SCAN puts Cu's and Ag's filled d levels too high, so such a compound's gap is typically 0.6 to 1.1 eV too narrow, and can close."], "values": {"formation_energy_eV_per_atom": -1.712, "energy_above_hull_meV_per_atom": 73, "cohesive_energy_eV_per_atom": 4.56, "band_gap_eV": 1.76, "gap_is_direct": false, "least_direct_gap_eV": 2.12, "density_g_per_cm3": 5.04, "volume_Å3_per_atom": 23.44, "magnetic_order": "none", "dimensions_of_bonding": 3, "is_polar": false, "nearest_neighbours_Å": {"Ag–S": 2.54, "Ag–Se": 2.59, "Ca–S": 2.87, "Y–S": 2.88}, "neighbours": {"Ag": "2 S at 2.54 Å, 2 Se at 2.59 Å and 4 Y at 3.31 Å [AgS₂Se₂ tetrahedron, angles 99 to 113°]", "Ca": "2 S at 2.87 Å (90° apart) and 6 Se (4 at 3.18 and 2 at 3.48 Å)", "Y": "2 S at 2.88 Å, 4 Se at 2.89 Å and 4 Ag at 3.31 Å [YS₂Se₄ octahedron, angles 84 to 96°]", "Se": "1 Ag at 2.59 Å, 2 Y at 2.89 Å and 3 Ca (2 at 3.18 and 1 at 3.48 Å)", "S": "2 Ag at 2.54 Å (107° apart), 2 Ca at 2.87 Å and 2 Y at 2.88 Å"}, "shortest_distances_of_other_pairs_Å": {"Ag–Ca": 3.54}, "lowest_mixture_of_other_formulas": [{"formula": "CaSe", "space_group": "Fm-3m", "share_of_atoms": 0.333, "formation_energy_eV_per_atom": -2.324, "structure_is_from": "the Materials Project"}, {"formula": "Y2S3", "space_group": "Ia-3", "share_of_atoms": 0.278, "formation_energy_eV_per_atom": -2.408, "structure_is_by_analogy": true}, {"formula": "YAgSe2", "space_group": "P-42_1m", "share_of_atoms": 0.222, "formation_energy_eV_per_atom": -1.434, "structure_is_by_analogy": true}, {"formula": "Ag2Se", "space_group": "P2_12_12_1", "share_of_atoms": 0.167, "formation_energy_eV_per_atom": -0.132, "structure_is_from": "the Materials Project"}], "energy_above_that_mixture_meV_per_atom": 73}, "structure": {"cell": {"a": 4.064, "b": 13.317, "c": 10.394}, "sites": [["Ag", "4c", 0, 0.4796, 0.25], ["Ca", "4c", 0, 0.7457, 0.25], ["Y", "4a", 0, 0, 0], ["Se", "8f", 0, 0.3535, 0.06], ["S", "4c", 0, 0.0934, 0.25]], "relaxed_in": "r²SCAN", "before_relaxation": {"source": "a calculated one from the Open Quantum Materials Database", "space_group": "Cmcm", "cell": {"a": 4.057, "b": 13.383, "c": 10.404}, "sites": [["Ag", "4c", 0, 0.4787, 0.25], ["Ca", "4c", 0, 0.7456, 0.25], ["Y", "4a", 0, 0, 0], ["Se", "8f", 0, 0.3521, 0.0589], ["S", "4c", 0, 0.0941, 0.25]]}}, "notes_on_the_results": {"notes": ["Through its 2 Se and 2 S, Ag shares edges with 3 Ca and 4 Y, and corners with 2 Ag (Ag–S–Ag 107°) and 4 Ca. Through its 6 Se and 2 S, Ca shares faces with 2 Ca, edges with 3 Ag, 4 Ca and 6 Y, and corners with 4 Ag and 4 Y. Through its 4 Se and 2 S, Y shares edges with 4 Ag, 6 Ca and 2 Y, and corners with 4 Ca and 2 Y (Y–S–Y 129°).", "The formation energy is relative to fcc Ag, fcc Ca, hcp Y (ferromagnetic in r²SCAN, unlike the real metal; the moments lower that metal by about 40 meV per Y atom), trigonal Se and orthorhombic S₈.", "The Y₂S₃ in the mixture lies 9 meV per atom below a measured form, which is in space group P2_1/m (COD 4030479).", "No moments survive from a start with parallel spins.", "The band gap is indirect, from Γ to the zone-boundary point k = (0, 1, 0). The least direct gap lies at a point near k = (0, 0.33, 0). Here k is in the reciprocal axes of the conventional cell."]}, "run_times": {"relaxation_and_ground_state": ["The learned potential PET-MAD, first guess at the structure, which DFT may not use (12 atoms): 13 s on 4 vCPUs (AMD EPYC).", "r²SCAN single point, 2 runs (12 atoms): 19 s (144 k-points) and 20 s (48 k-points, spin-polarised) on 4 vCPUs (AMD EPYC).", "r²SCAN relaxation (12 atoms, 48 k-points, 6 steps): 22 s on 4 vCPUs (AMD EPYC).", "r²SCAN single point with band energies, 3 runs (12 atoms, 48 k-points): from 13 s (bands at 8 k-points) to 22 s (bands at 50 k-points) on 4 vCPUs (AMD EPYC), summing to 49 s.", "Together these used 8.2 vCPU-minutes."]}}